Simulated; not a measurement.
{"defect": "C in place of O", "place": "1.0 Å from the electrode's outer plane at interface 1", "stack": "monoclinic HfO₂(010) between TiN(001) electrodes with 7.5 more O per nm²", "series": ["C in place of O, in a stack of monoclinic HfO₂(010) between TiN(001) electrodes with 7.5 more O per nm², by its depth", "Impurities in place of O at interface 1, in a stack of monoclinic HfO₂(010) between TiN(001) electrodes with 7.5 more O per nm², by the element", "C in place of O at the interface, for monoclinic HfO₂ between electrodes, by the electrode"], "model": "The clean cell has 304 atoms and an area of 107 Å², with sides of 10.6 and 10.7 Å. It repeats the electrode and the oxide with no vacuum, so it's a shorted capacitor with two interfaces, whose outer planes of metal are 21.9 Å apart. The electrode is 5 atomic planes of rock-salt TiN(001). It's strained by +2.5% and −3.0% in the plane, to fit the oxide, which has r²SCAN's lattice. The oxide has 8 O atoms beyond its formula for each interface. From interface 1 to 2, its planes of 8 cations have 16, 16, 16, 16, 16, 16, 16 and 16 O atoms before, between and after them. The learned potential PET-MAD annealed its faces from 2200 K, with springs that kept the electrode whole and the layers from mixing. r²SCAN took the lowest of 3 such stacks, tried 14 local disturbances on it (none of the last round lowered it by over 0.06 eV), and relaxed its atoms and period. It is one model, and a real interface has many structures.", "method": "Plane-wave PAW DFT, with waves that fade out about a cutoff of 510 eV and end at 561, a shifted 2×2×1 k-mesh and 0.2 eV of Gaussian smearing, extrapolated to none. The meta-GGA r²SCAN relaxed all the atoms. The screened hybrid HSE06, the meta-GGA LAK and the GGA PBEsol are single points on its structures. Each functional's last run had a search for lower electronic states, and a free spin unless a note says otherwise. A hybrid gives the oxide the widest gap of these, and is the least suited to the metal. The learned potential PET-MAD relaxed 29 starts at this site. r²SCAN relaxed 3 of the resulting forms. Before r²SCAN's lowest form was chosen, another learned potential relaxed 64 distortions of the best so far, and r²SCAN relaxed 3 of the new forms that it gave. The lattice is the clean stack's. Every formation energy includes r²SCAN's step to a 4×4×1 mesh, which is −0.04 eV. The oxide's band edges are its bulk's in the same functional, lined up by the potential at its inner atoms. The cell is neutral, so any charge on the defect comes from the electrodes, whose Fermi level sets it. Every value is for this cell's 9.4 × 10¹³ defects per cm², with no correction to a lone defect. Inside the oxide that density favours smaller charges, lowers a positive defect's levels and raises a negative one's. No value has vibrations or temperature.", "known_errors": "Against 10 measured barriers for electrons, in stacks with stoichiometric interfaces, HSE06 was 1.34 eV off on average (42% of their size), mostly too low. That failed our check, as it did no better between like cases than predicting no change. Against 8 measured barriers for electrons, in stacks with oxidised interfaces, HSE06 was 0.80 eV off on average (25% of their size), mostly too low. That failed our check, as it did no better between like cases than predicting no change. A defect's shift of the barrier had the measured sign in 9 of 9 cases in HSE06, as a median over sites, though 7 of those medians were under 0.1 eV. No formation energy or size of a shift was checked. Where this model's barriers differ from a real gate's, a defect inside the oxide can take another charge there, and its energy differs by about its charge times that. In r²SCAN, doubling the cell's area (at one k-point) lowered the formation energies of charged defects inside the oxide by 0.07 to 0.21 eV in HfO₂ (four cases, averaging 3.5% of their mean size) and by 0.4 to 0.5 eV in SiO₂ (three, 23%). It moved two in amorphous Al₂O₃ by −0.1 and +0.7 eV, the second of which had rebuilt the small cell's glass, and two at an interface by up to 0.06 eV. A harder search, from other random starts, agreed within 0.02 eV in 22 of 23 sampled cases, and lowered one O vacancy in a glass by 1.4 eV (23%). Both used only PET-MAD. Further starts from another learned potential lowered 5 of 50 cases by over 0.1 eV, by a median of 0.4 eV (19%) and up to 4.8, and the method says whether this case had those. No search annealed, so a lower form can still be missed, above all in a glass.", "conventions": "A formation energy exchanges atoms with graphite and O₂ molecules. A solid element has its r²SCAN structure and no spin. Edges and peaks count from the Fermi level, and the near atoms' places from the defect, with z rising through the oxide from interface 1 to 2. The barrier runs from the Fermi level to the oxide's conduction edge. The bands' shift fades towards a far electrode because the two are shorted. The barrier's shift follows that of the bands back to the nearer interface, and a positive one raises the electrode's effective work function.", "the_site_in_the_clean_stack_in_r²SCAN": [{"atom": "O289", "bonds_angstrom": ["Ti 1.78", "Hf 1.96"], "bader_charge": -1.16}], "electron_barrier_of_the_clean_interface_eV": {"HSE06": 2.23, "LAK": 2.04, "r²SCAN": 1.93, "PBEsol": 1.67}, "agreement_of_the_functionals": {"formation_energy": "the same sign in all, with a spread of 1.23 eV, or 23% of its mean size", "shift_of_the_barrier": "the same sign in all, with a spread of 0.03 eV, or 24% of its mean size"}, "relaxed_structure": {"r²SCAN": {"bonds_angstrom": {"C305": {"O128": 1.36, "N97": 1.42, "Ti115": 2.08, "Ti114": 2.18}}, "new_bonds_between_host_atoms_angstrom": {"N73–Ti103": 2.58, "N99–Ti103": 2.05, "N100–Ti103": 2.32, "O128–Hf132": 2.19}, "broken_bonds_angstrom": {"Ti103–O128": 3.04, "N106–Ti118": 2.8, "Ti114–O128": 2.89}, "largest_move_of_a_host_atom_angstrom": {"within 5 Å": 1.04, "beyond": 0.15}, "near_atoms_angstrom": {"C305": [0.0, 0.0, 0.0], "O128": [0.61, 0.01, 1.21], "N97": [0.7, -0.56, -1.11], "Ti115": [-1.62, -0.03, -1.3], "Ti114": [0.83, 1.63, -1.18], "Hf132": [-1.1, -1.13, 1.96], "O290": [0.01, -2.51, 0.9], "O296": [0.49, 2.56, 0.65], "N116": [-1.31, 2.05, -1.34], "Ti104": [0.22, -2.72, -1.0], "Ti103": [2.8, -0.89, -0.69], "Hf136": [0.51, 1.78, 2.47], "N98": [-1.82, -2.21, -1.29], "O140": [-1.16, 0.68, 2.95], "O121": [2.57, -1.71, 1.04], "Ti76": [0.62, -0.54, -3.27], "N109": [2.86, 1.24, -1.33]}}}, "other_minima_without_the_electronic_search": {"r²SCAN": [{"eV_higher": 0.11, "bonded_to": "two Ti, one N and one O"}, {"eV_higher": 0.41, "bonded_to": "two Ti, one N and one O"}, {"eV_higher": 0.69, "bonded_to": "two O, one Hf, one N and one Ti"}]}, "electrons": {"HSE06": {"oxide_edges_nearest_the_defect_in_the_clean_stack_eV": {"valence": -3.45, "conduction": 2.23}, "bader_electrons_gained_by_the_electrode": 1.21, "bader_charges": {"C305": 0.27, "O128": -1.27, "N97": -1.59, "Ti115": 1.95, "Ti114": 1.95}, "their_changes_from_the_clean_stack": {"O128": -0.06, "N97": 0.09, "Ti115": -0.17, "Ti114": -0.17}, "spin_on_the_near_atoms_muB": 0.0, "shift_of_the_oxide's_bands_eV_by_distance_from_that_interface": {"5 Å": -0.08, "8 Å": -0.08, "11 Å": -0.07, "14 Å": -0.06, "18 Å": -0.04}}, "LAK": {"oxide_edges_nearest_the_defect_in_the_clean_stack_eV": {"valence": -2.76, "conduction": 2.04}, "bader_electrons_gained_by_the_electrode": 1.2, "bader_charges": {"C305": 0.29, "O128": -1.29, "N97": -1.6, "Ti115": 1.97, "Ti114": 1.97}, "their_changes_from_the_clean_stack": {"O128": -0.08, "N97": 0.08, "Ti115": -0.16, "Ti114": -0.15}, "spin_on_the_near_atoms_muB": 0.0, "shift_of_the_oxide's_bands_eV_by_distance_from_that_interface": {"5 Å": -0.1, "8 Å": -0.1, "11 Å": -0.08, "14 Å": -0.06, "18 Å": -0.04}}, "r²SCAN": {"oxide_edges_nearest_the_defect_in_the_clean_stack_eV": {"valence": -2.65, "conduction": 1.93}, "bader_electrons_gained_by_the_electrode": 1.17, "bader_charges": {"C305": 0.29, "O128": -1.26, "N97": -1.55, "Ti115": 1.9, "Ti114": 1.9}, "their_changes_from_the_clean_stack": {"O128": -0.07, "N97": 0.08, "Ti115": -0.17, "Ti114": -0.16}, "spin_on_the_near_atoms_muB": 0.0, "shift_of_the_oxide's_bands_eV_by_distance_from_that_interface": {"5 Å": -0.11, "8 Å": -0.1, "11 Å": -0.08, "14 Å": -0.06, "18 Å": -0.04}}, "PBEsol": {"oxide_edges_nearest_the_defect_in_the_clean_stack_eV": {"valence": -2.3, "conduction": 1.67}, "bader_electrons_gained_by_the_electrode": 1.11, "bader_charges": {"C305": 0.26, "O128": -1.19, "N97": -1.46, "Ti115": 1.79, "Ti114": 1.8}, "their_changes_from_the_clean_stack": {"O128": -0.06, "N97": 0.09, "Ti115": -0.17, "Ti114": -0.15}, "spin_on_the_near_atoms_muB": 0.0, "shift_of_the_oxide's_bands_eV_by_distance_from_that_interface": {"5 Å": -0.1, "8 Å": -0.09, "11 Å": -0.08, "14 Å": -0.06, "18 Å": -0.04}}}, "run_times": ["search of the defect's forms with the learned potential PET-MAD (304 atoms): 476 s on 16 vCPUs (AMD EPYC).", "relaxation with r²SCAN, 7 runs (304 atoms): 142 to 2,112 s each on 16 vCPUs (AMD EPYC, Intel Xeon, Intel Xeon 6975P-C, Intel Xeon Platinum 8259CL).", "single point with r²SCAN, 3 runs (304 atoms): 328 to 2,649 s each on 32 vCPUs (AMD EPYC, Intel Xeon).", "relaxations with a learned potential, and not DFT (304 atoms): 19 s on one shared H100.", "single point with r²SCAN (304 atoms): 21 s on one H100.", "single point with HSE06 (304 atoms): 545 s on one H200.", "single point with HSE06 (304 atoms): 639 s on one H100.", "single point with LAK, 2 runs (304 atoms): 719 to 2,871 s each on 32 vCPUs (AMD EPYC, AMD EPYC 9755).", "single point with PBEsol, 2 runs (304 atoms): 434 to 1,604 s each on 32 vCPUs (AMD EPYC, AMD EPYC 9755)."]}